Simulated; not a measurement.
{"material": "amorphous SiO₂/largely crystalline HfO₂ with an oxide layer of 75% Pr and 25% Sr", "family": "dipole layers between amorphous silica and largely crystalline hafnia", "design": {"dopant": "Sr", "codopant": "Pr", "share": 75}, "added_cations_1e14_per_cm2": {"Pr": 5.44, "Sr": 1.81}, "method": "Learned potentials made this structure. NEP89 quenched the two films, and PET-MAD relaxed them, and then, with every mass set to 25 u, melted the middle of the stack at 5000 K, held it at 3200 K for 4.5 ps, cooled it to 1400 K in 9 ps and then to 100 K, and relaxed it. r²SCAN in our DFT code at 500 eV (PAW, Γ point, dipole correction) then relaxed it for up to 12 steps, towards 0.12 eV/Å. Atoms tagged 0 stayed where the potentials put them, and those tagged 2 moved as one body. The undoped stacks' and crystalline oxides' values were calculated beforehand in our DFT code, with the same PAW files. A threshold shift is the vacuum step of a blank, which is the same stack with a layer of HfO₂, less this stack's. The learned potential is poor for open 4f shells, so it melted La in place of Pr, and only the DFT relaxation tells the two apart. There Pr is trivalent, with its 4f electrons held in the core, so their levels are left out of the gap.", "check_against_measurements": "This method missed its check: for six elements, differences between mean shifts were 0.32 V off, where 0.25 was allowed and predicting no change gives 0.44. That supports a large change's direction, and not its size. The other quantities are unchecked. No measured shift was compared for Pr. Measured with Sr alone, in other stacks: the most negative of five caps of unknown dose (Kirsch et al., Applied Physics Letters, 2008), whose shifts were 0.25 to 0.6 V in size (Sivasubramani et al., VLSI Symposium 2007).", "limits": "There is no silicon channel, gate metal or fixed charge, and the layer was put at the interface by hand. The potentials have no explicit long-range electrostatics. PET-MAD's energies favour large dipoles more than r²SCAN's do, so it probably exaggerates differences between layers. The slab's free faces can set its gap. The melt's height is fixed by an assumed volume for each oxide, which the added thickness mostly repeats.", "note": "This is one small glass. Its step scatters from glass to glass by 0.6 to 1.2 V, depending on the layer, so only the mean of many is a prediction. A state's shares are as our DFT code divides it among the atoms, and another division would give other shares.", "caution": "Some of these results are doubtful; see the notes after them.", "zero_of_the_shifts": "The blank only adds HfO₂ to HfO₂, which should shift nothing, yet its vacuum step lies 0.26 ± 0.05 V from that of the stack with no layer, for an unknown cause. So the zero of these shifts is unsure by about that much, and those from the blank were mostly more negative than the measured ones.", "threshold_shift_of_all_cells_V": {"mean": -0.801, "standard_error": 0.067, "cells": 128, "mean_from_the_stack_with_no_layer": -0.536}, "r2SCAN": {"vacuum_step_hafnia_less_silica_eV": -1.118, "slab_gap_eV": 3.896, "highest_filled_state_shares": {"Si": 0.0, "O": 0.94, "Hf": 0.01, "Pr": 0.04, "Sr": 0.01}, "lowest_empty_state_shares": {"Si": 0.0, "O": 0.4, "Hf": 0.6, "Pr": 0.0, "Sr": 0.0}, "threshold_shift_V": -0.255, "largest_force_left_eV_per_angstrom": 0.087, "dopants": {"Pr": {"effective_coordination_number": 5.61, "oxygen_bond_angstrom": 2.439, "share_of_its_oxygens_on_Si": 0.44, "share_of_its_oxygens_on_Hf": 0.52}, "Sr": {"effective_coordination_number": 5.64, "oxygen_bond_angstrom": 2.494, "share_of_its_oxygens_on_Si": 0.64, "share_of_its_oxygens_on_Hf": 0.45}}, "Si_O_Si_bridges": 42, "oxygens_on_one_Si": 12, "O_O_bonds": 0}, "structure_from_the_learned_potentials": {"cell_angstrom": [10.5, 10.5, 29.0], "elements": "Si Si Si O Si O Si O O O O Si Si Si Si O O Si O Si Si O O Si O Si O O Si O O Si O Si O Si Si O Si Si Si O O O O O O O O Si O O O O Si O O O O O O O O O O O O O O O O O O Hf Hf O O O O O O O O O Hf O O O O O O O O Hf O O O Hf O Hf O O Hf O Hf Hf Hf O O O Hf O O Hf Hf O O Hf O O Hf Hf O O O Hf Hf O O Hf Hf O Hf O O O O Hf Hf O O Hf O O O Pr O O O Pr Pr Pr O O Sr O Sr O O O O Pr Pr", "tags": "1011110001110111010111011010011010000100011100000101010010010000010101112111121121112221222121112212112211222222221122221121211112112121121212211111111111111111111", "positions_angstrom": [[5.606, 8.256, 12.836], [4.583, 10.281, 6.159], [3.052, 7.203, 11.353], [1.657, 3.21, 11.093], [7.293, 6.706, 16.347], [7.407, 3.411, 12.848], [7.96, 3.932, 8.544], [3.571, 0.845, 5.401], [2.392, 4.998, 7.663], [7.16, 5.723, 11.909], [6.022, 6.88, 9.727], [7.18, 6.97, 10.87], [2.43, 1.911, 5.918], [2.672, 1.936, 11.321], [5.352, 2.501, 10.471], [2.894, 0.994, 9.994], [4.439, 0.126, 7.762], [7.326, 4.17, 11.449], [9.932, 1.533, 7.417], [0.767, 2.842, 12.451], [9.434, 0.757, 11.415], [4.514, 7.78, 11.713], [4.771, 2.489, 8.94], [0.539, 8.856, 11.694], [2.672, 6.066, 12.431], [3.667, 1.329, 8.563], [3.042, 6.626, 9.818], [2.744, 3.464, 5.49], [8.448, 7.494, 6.716], [6.658, 8.246, 16.506], [6.21, 5.479, 16.265], [3.612, 7.319, 6.446], [10.436, 8.212, 13.065], [7.721, 10.218, 5.977], [0.664, 5.128, 5.797], [2.115, 6.365, 8.494], [6.062, 6.389, 8.184], [1.931, 1.595, 12.787], [2.249, 4.91, 6.038], [8.604, 1.15, 8.271], [9.87, 1.815, 5.813], [9.851, 2.244, 11.962], [10.328, 8.415, 10.332], [8.574, 6.66, 10.12], [9.361, 3.34, 5.476], [0.924, 1.578, 5.348], [7.606, 2.42, 8.086], [9.434, 7.773, 7.993], [8.337, 8.736, 5.675], [9.888, 7.218, 9.397], [4.711, 6.505, 7.324], [6.416, 1.421, 10.874], [7.852, 10.403, 7.59], [0.341, 10.45, 11.592], [9.651, 4.77, 6.219], [9.295, 4.494, 7.792], [0.62, 6.225, 9.118], [6.132, 10.405, 5.632], [3.072, 6.178, 5.39], [6.998, 8.232, 11.867], [4.128, 8.732, 5.86], [7.008, 7.414, 7.409], [8.808, 6.131, 5.885], [6.715, 4.896, 8.174], [2.352, 7.602, 7.455], [2.098, 8.505, 11.546], [8.712, 0.802, 5.234], [5.644, 7.107, 13.95], [2.51, 1.845, 7.545], [9.008, 0.836, 9.831], [8.285, 3.917, 10.157], [0.511, 3.836, 13.667], [8.749, 1.703, 23.693], [3.278, 7.005, 19.573], [8.616, 10.29, 19.649], [2.165, 5.276, 19.743], [2.574, 8.307, 14.862], [8.719, 3.454, 21.738], [3.729, 1.877, 15.662], [9.547, 1.717, 20.002], [1.064, 8.689, 23.766], [4.65, 8.811, 20.096], [4.346, 3.752, 17.757], [2.094, 6.976, 17.805], [4.873, 5.191, 22.222], [8.752, 8.696, 23.702], [8.716, 10.442, 21.746], [4.659, 5.054, 20.065], [5.993, 3.445, 21.926], [3.503, 1.696, 23.705], [8.722, 6.953, 21.737], [4.526, 1.723, 19.972], [0.749, 6.948, 21.937], [3.309, 3.41, 19.617], [1.885, 3.415, 18.098], [9.946, 5.156, 20.01], [3.504, 8.686, 23.693], [7.463, 6.944, 23.319], [1.927, 0.014, 17.769], [10.129, 5.2, 22.224], [9.8, 3.451, 17.984], [7.576, 1.798, 15.46], [7.457, 3.449, 23.319], [3.47, 6.925, 21.745], [8.659, 6.884, 19.642], [3.28, 10.495, 19.513], [10.129, 8.694, 22.236], [3.463, 10.448, 21.748], [3.464, 3.436, 21.739], [3.502, 5.182, 23.699], [10.13, 1.697, 22.231], [1.062, 1.697, 23.761], [1.06, 5.197, 23.757], [7.46, 10.446, 23.327], [5.945, 8.874, 18.424], [7.431, 8.52, 19.75], [0.741, 3.447, 21.94], [2.214, 10.443, 23.336], [6.314, 8.692, 23.75], [0.742, 10.444, 21.953], [8.582, 3.59, 19.624], [5.976, 5.084, 18.442], [6.308, 5.196, 23.748], [0.183, 9.002, 16.05], [8.75, 5.204, 23.689], [0.773, 5.317, 18.221], [2.661, 3.471, 16.18], [4.523, 10.183, 17.853], [7.029, 3.296, 18.375], [2.212, 6.939, 23.329], [0.685, 8.722, 18.099], [2.138, 8.738, 19.645], [4.872, 1.696, 22.228], [9.937, 8.685, 20.042], [6.31, 1.702, 23.752], [1.963, 1.624, 19.786], [10.07, 6.983, 18.15], [4.88, 8.69, 22.226], [0.609, 1.661, 18.255], [5.988, 10.446, 21.942], [9.913, 10.448, 18.151], [2.213, 3.443, 23.327], [5.995, 6.941, 21.928], [7.373, 5.236, 20.011], [8.546, 6.746, 15.343], [8.887, 8.942, 14.658], [4.182, 2.401, 11.692], [0.814, 4.887, 16.225], [5.471, 9.714, 13.49], [2.185, 10.432, 15.297], [5.814, 1.714, 17.108], [1.334, 6.434, 14.361], [3.282, 4.966, 15.069], [7.068, 0.168, 18.457], [4.831, 5.011, 13.121], [0.838, 2.007, 16.146], [4.282, 7.112, 15.934], [8.476, 0.131, 12.574], [4.908, 6.982, 18.313], [7.62, 6.405, 17.937], [5.809, 4.022, 10.795], [9.418, 3.314, 15.498], [6.541, 1.227, 13.214]]}, "structure_after_r2SCAN": {"cell_angstrom": [10.5, 10.5, 29.0], "elements": "Si Si Si O Si O Si O O O O Si Si Si Si O O Si O Si Si O O Si O Si O O Si O O Si O Si O Si Si O Si Si Si O O O O O O O O Si O O O O Si O O O O O O O O O O O O O O O O O O Hf Hf O O O O O O O O O Hf O O O O O O O O Hf O O O Hf O Hf O O Hf O Hf Hf Hf O O O Hf O O Hf Hf O O Hf O O Hf Hf O O O Hf Hf O O Hf Hf O Hf O O O O Hf Hf O O Hf O O O Pr O O O Pr Pr Pr O O Sr O Sr O O O O Pr Pr", "tags": "1011110001110111010111011010011010000100011100000101010010010000010101112111121121112221222121112212112211222222221122221121211112112121121212211111111111111111111", "positions_angstrom": [[5.583, 8.342, 12.628], [4.583, 10.281, 6.159], [3.146, 7.307, 11.229], [1.703, 3.245, 10.834], [7.032, 6.512, 15.814], [7.582, 3.431, 12.821], [7.96, 3.932, 8.544], [3.571, 0.845, 5.401], [2.392, 4.998, 7.663], [7.246, 5.739, 11.902], [6.083, 6.851, 9.74], [7.262, 6.965, 10.851], [2.43, 1.911, 5.918], [2.701, 1.995, 11.214], [5.401, 2.533, 10.429], [2.914, 0.953, 9.978], [4.439, 0.126, 7.762], [7.399, 4.197, 11.438], [9.932, 1.533, 7.417], [0.747, 2.97, 12.163], [9.401, 0.751, 11.405], [4.47, 8.226, 11.459], [4.771, 2.489, 8.94], [0.46, 8.824, 11.548], [2.93, 6.148, 12.307], [3.667, 1.329, 8.563], [3.134, 6.652, 9.731], [2.744, 3.464, 5.49], [8.448, 7.494, 6.716], [6.569, 8.103, 16.05], [5.82, 5.412, 15.721], [3.612, 7.319, 6.446], [10.189, 7.951, 12.668], [7.721, 10.218, 5.977], [0.664, 5.128, 5.797], [2.115, 6.365, 8.494], [6.062, 6.389, 8.184], [1.877, 1.734, 12.631], [2.249, 4.91, 6.038], [8.604, 1.15, 8.271], [9.87, 1.815, 5.813], [9.856, 2.26, 11.81], [10.354, 8.666, 10.079], [8.697, 6.718, 10.19], [9.361, 3.34, 5.476], [0.924, 1.578, 5.348], [7.606, 2.42, 8.086], [9.434, 7.773, 7.993], [8.337, 8.736, 5.675], [9.94, 7.303, 9.385], [4.711, 6.505, 7.324], [6.492, 1.474, 10.78], [7.852, 10.403, 7.59], [0.271, 10.408, 11.782], [9.651, 4.77, 6.219], [9.295, 4.494, 7.792], [0.655, 6.274, 9.19], [6.132, 10.405, 5.632], [3.072, 6.178, 5.39], [7.051, 8.268, 11.788], [4.128, 8.732, 5.86], [7.008, 7.414, 7.409], [8.808, 6.131, 5.885], [6.715, 4.896, 8.174], [2.352, 7.602, 7.455], [1.994, 8.434, 11.419], [8.712, 0.802, 5.234], [5.52, 7.088, 13.6], [2.51, 1.845, 7.545], [9.033, 0.788, 9.812], [8.328, 3.949, 10.135], [0.466, 4.099, 13.228], [8.448, 1.721, 23.099], [2.978, 7.027, 18.994], [8.317, 10.303, 19.059], [1.853, 5.318, 19.185], [2.371, 8.47, 14.359], [8.418, 3.472, 21.144], [3.439, 1.939, 15.155], [9.24, 1.74, 19.405], [0.763, 8.707, 23.172], [4.362, 8.842, 19.51], [3.986, 3.743, 17.251], [1.792, 7.014, 17.236], [4.572, 5.209, 21.629], [8.451, 8.713, 23.108], [8.415, 10.46, 21.152], [4.321, 5.076, 19.51], [5.692, 3.462, 21.332], [3.202, 1.713, 23.111], [8.42, 6.971, 21.143], [4.21, 1.723, 19.351], [0.448, 6.965, 21.343], [2.948, 3.417, 19.059], [1.506, 3.455, 17.576], [9.638, 5.183, 19.437], [3.203, 8.704, 23.099], [7.162, 6.962, 22.725], [1.59, 0.063, 17.19], [9.828, 5.217, 21.63], [9.428, 3.502, 17.401], [7.136, 2.04, 15.176], [7.156, 3.467, 22.725], [3.168, 6.942, 21.151], [8.337, 6.873, 19.058], [2.947, 10.508, 18.912], [9.828, 8.712, 21.642], [3.162, 10.466, 21.154], [3.163, 3.453, 21.145], [3.201, 5.2, 23.105], [9.828, 1.714, 21.637], [0.761, 1.715, 23.167], [0.758, 5.215, 23.163], [7.159, 10.464, 22.733], [5.652, 8.894, 17.867], [7.143, 8.495, 19.136], [0.44, 3.464, 21.346], [1.912, 10.46, 22.742], [6.012, 8.71, 23.156], [0.441, 10.462, 21.359], [8.245, 3.62, 19.051], [5.639, 5.053, 17.931], [6.007, 5.213, 23.154], [-0.122, 8.952, 15.503], [8.448, 5.221, 23.096], [0.448, 5.37, 17.682], [2.328, 3.512, 15.691], [4.189, 10.136, 17.237], [6.616, 3.259, 17.988], [1.911, 6.956, 22.736], [0.37, 8.749, 17.514], [1.839, 8.763, 19.07], [4.571, 1.714, 21.635], [9.636, 8.717, 19.46], [6.009, 1.72, 23.158], [1.63, 1.636, 19.199], [9.746, 7.028, 17.571], [4.579, 8.708, 21.632], [0.24, 1.706, 17.667], [5.687, 10.463, 21.348], [9.577, 10.472, 17.545], [1.912, 3.46, 22.734], [5.694, 6.959, 21.334], [7.036, 5.273, 19.517], [8.274, 6.393, 14.799], [8.524, 8.713, 14.166], [4.218, 2.395, 11.644], [0.51, 4.96, 15.711], [5.682, 9.679, 13.511], [1.815, 10.572, 14.767], [5.395, 1.741, 16.722], [1.189, 6.479, 13.964], [3.038, 5.075, 14.794], [6.729, 0.164, 17.926], [4.855, 4.885, 13.214], [0.494, 2.093, 15.58], [4.026, 7.321, 15.46], [8.386, 0.201, 12.542], [4.644, 6.986, 17.778], [7.429, 6.093, 17.352], [5.862, 4.032, 10.833], [9.08, 3.563, 14.924], [6.411, 1.286, 13.113]]}, "notes_on_the_results": {"known_limit": "Where our DFT code holds a lanthanide's 4f shell in the core, it uses pslibrary's PAW files with an added f projector. That projector was set by agreement with VASP, so a repeat in VASP isn't wholly independent. "}, "run_times": ["melt and quench of 2 cells with the learned potential PET-MAD, 64 runs (163 atoms): 2,326 to 5,967 s each on 4 vCPUs (AMD EPYC, Intel Xeon).", "r²SCAN relaxation in our DFT code, 128 runs (163 atoms): 181 to 1,067 s each on 16 vCPUs (AMD EPYC, Intel Xeon).", "HSE06 single point in our DFT code, 4 runs (163 atoms): 485 to 1,467 s each on 16 vCPUs (AMD EPYC, Intel Xeon)."]}